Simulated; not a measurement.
{"formula": "YI3", "space_group": "R-3", "property": "band gap", "method": {"name": "HSE06, without phonons or spin–orbit coupling, but for the values that name the coupling", "program": "dft", "known_error": "In our tests on 150 semiconductors to which it gave 1 to 4 eV, HSE06 missed the measured gap by 0.3 eV on average, and was up to about 1 eV too narrow in ionic ones."}, "notes": ["The change that spin–orbit coupling makes to the gap is from HSE06 made self-consistent with it.", "In our tests on 16 gaps under 4 eV, HSE06 with the coupling was 0.2 eV narrower than measured on average, and it can be 1 eV narrower in an ionic crystal.", "Coordinates of k are in the reciprocal axes of the conventional cell."], "structure": {"cell": {"a": 7.493, "c": 20.812}, "sites": [["Y", "6c", 0, 0, 0.1663], ["I", "18f", 0.0009, 0.3423, 0.4158]], "relaxed_in": "r²SCAN+rVV10", "starting_structure": "a measured one from the Crystallography Open Database"}, "values": {"band_gap_eV": 3.67, "gap_type": "indirect", "valence_top_at": "Γ", "conduction_bottom_at": "zone-boundary point k = (0.5, 0, 0.5)", "least_direct_gap_eV": 3.92, "least_direct_gap_at": "zone-boundary point k = (0.5, 0, 0.5)", "band_gap_with_spin_orbit_eV": 3.32, "least_direct_gap_with_spin_orbit_eV": 3.71}, "ground_state": {"method": "r²SCAN+rVV10", "program": "dft", "energy_above_hull_meV_per_atom": 0, "band_gap_eV": 3.09, "band_gap_with_spin_orbit_eV": 2.77, "magnetic_order": "none"}, "run_times": {"this_property": ["HSE06 single point with band energies, 2 runs (8 atoms, 16 k-points, bands at 2 k-points): 15 to 17 s each on 16 vCPUs (AMD EPYC).", "HSE06+SOC single point with band energies (8 atoms, 16 k-points, bands at 2 k-points): 2.5 min on 16 vCPUs (AMD EPYC).", "Together these used 49 vCPU-minutes."]}}